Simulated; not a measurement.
{"formula": "Bi2CuPdO6", "space_group": "P2_1/c", "property": "altermagnetism and spin splitting", "method": {"name": "r²SCAN+U (U = 3 eV on Cu)", "program": "dft", "known_error": "Its classing of a given order agreed with a second analysis for all 137 antiferromagnets in our tests, so it is as sure as the calculated order and structure."}, "notes": ["These values belong to the calculated collinear order, which may well not be the real one, and another order would have others.", "The values leave out spin–orbit coupling.", "The remaining notes are on the crystal's structure and ground state.", "In our tests on ten oxides and oxychlorides of divalent Cu, the gap in r²SCAN with a U missed measured ones by 0.4 eV on average, and was from 1.0 too narrow to 0.4 too wide.", "r²SCAN+U can choose the wrong magnetic order, or give one to a crystal that really has none.", "Where Cu is beyond divalent, the gap and the moments can be false: r²SCAN with a U gave both to LaCuO₃, whose films are paramagnetic metals (Wang et al., arXiv:2504.07369, 2025)."], "caution": "The crystal's structure or ground state is in some doubt; see the notes after the results.", "values": {"is_altermagnet": false, "largest_spin_moment_within_a_sphere_μB": 0.63, "best_other_order_less_best_altermagnet_meV_per_magnetic_atom": -8.3}, "structure": {"cell": {"a": 5.384, "b": 5.51, "c": 10.125, "beta": 122.42}, "sites": [["Bi", "4e", 0.2128, 0.0586, 0.7194], ["Cu", "2a", 0, 0, 0], ["Pd", "2d", 0.5, 0, 0.5], ["O", "4e", 0.1667, 0.1893, 0.4872], ["O", "4e", 0.216, 0.715, 0.4328], ["O", "4e", 0.3655, 0.0481, 0.2751]], "relaxed_in": "r²SCAN+U (U = 3 eV on Cu)", "starting_structure": "a calculated one from the Alexandria database"}, "ground_state": {"method": "r²SCAN+U", "program": "dft", "energy_above_hull_meV_per_atom": 63, "magnetic_order": "antiferromagnetic"}, "notes_on_the_results": {"notes": ["In the calculated order, spins are opposed in all of the Cu–Cu pairs at 5.38 Å and in all at 5.51 Å. The real crystal's pattern can be another.", "It isn't an altermagnet, since a translation takes one spin's atoms to the other's, which makes the two spins' bands the same at every k-point. Of the orders that were searched, the best altermagnet lies 8.3 meV per Cu higher. That compares the best order of each sort on the structure and k-points of the search's rougher runs, and so leaves out what each gains by relaxing.", "The remaining notes are on the crystal's structure and ground state.", "The ground state's band edges weren't searched for again with spin–orbit coupling, so its gap with that may be too wide."]}}